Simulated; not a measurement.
{"step": "Ta(CH3O)5(NH)* → Ta(CH3O)5* + NH*", "face": "ε-TaN(10-11)", "about": "Part of a network of reactions for the thermal atomic layer deposition of TaN on itself. The slab was cut from the crystal at rev-vdW-DF2's lattice (a = 5.210, c = 2.913 Å), and is 9.2 Å thick, with its lowest 58% of atoms held and N outermost. In rev-vdW-DF2 it had the lowest surface energy of 12 endings with the film's own formula, of 4 low-index faces that aren't polar, each in its smallest cell. In rev-vdW-DF2's tests of this slab with Cl, CO and an adatom, a finer k-mesh than the energies' moved an energy of adsorption by up to 0.02 eV (0.7%), a wider cell (where the site was the same) by 0.006 eV (0.3%), and more held layers by 0.03 eV (1.1%), where the percentages are of those energies' mean size. Vibrations are taken on a rigid slab, so by the reduced mass the stretch of a bond to one of its N, other than H's, can be a quarter or more too low. The film is taken to be this form of the crystal, though it may grow in another, or be amorphous.", "method": "Plane-wave PAW DFT in our DFT code. rev-vdW-DF2 made the structures and vibrations, from starts that learned potentials proposed, and r²SCAN+rVV10, optB88-vdW and RPBE are single points on those structures. optB88-vdW is close kin to rev-vdW-DF2, so their agreement shows little, and RPBE has no dispersion, so it binds large fragments too weakly. A star marks what is adsorbed. Each fragment is alone in its cell on a clean face, where a film that grows is crowded and rough. Energies are electronic, with no zero-point energy unless they say so. The slab is Ta84N84, with its lowest 98 atoms held, in a cell of 1.96 nm² by 27.5 Å, with a dipole correction. Its k-mesh is 2×2 shifted for structures and 2×2 shifted for energies, which are extrapolated from a Gaussian smearing of 0.2 eV. Each energy had a search for lower electronic states. rev-vdW-DF2's also tested for a magnet, and the other methods have spin only where it found one. Wavenumbers are with the slab held still, so by the reduced mass the stretch of a bond to one of its atoms is too low, by up to about half where that atom is much the lighter. Reactants and products are each at their lowest found, and apart, from runs that aren't among those timed here. For a metal complex that any cycle doses, a whole silane, H2, O2, O3 and N2O, that is only among the forms in which it lands from the gas. Atoms count as bonded within 1.22 times the sum of their covalent radii plus 0.1 Å, and hollows of different stacking aren't told apart.", "search": "The learned potential PET-MAD began 18 scans and 40 guesses with the bonds half made, and refined the lowest, which it also tried at 24 other places. Another learned potential climbed from 32 copies of the lowest tops. DFT tried 1 of the lowest paths, and a lower one may exist. Moves between sites and conformers are taken to be faster than the step. One calculator jumped between all these structures, which is the likely cause of any warning on its trajectory's energy.", "known_errors": ["Against 15 barriers of small molecules on Ru, Rh, Ir and NiAl, derived from measurements (three are those of functionals that match molecular beams, one of them RPBE), the mean absolute error was 0.41 eV (46% of the mean size) in rev-vdW-DF2, 0.50 (55%) in r²SCAN+rVV10, 0.35 (39%) in optB88-vdW and 0.16 (18%) in RPBE. On average rev-vdW-DF2 put the 7 from the gas 0.56 eV (77%) too low, the 5 splittings on the surface 0.29 eV (31%) too low and the 3 recombinations 0.28 eV (22%) too high. In rev-vdW-DF2, 29 differences between them of over 0.2 eV (0.87 on average) were 58% off, and 86% had the right sign. So rev-vdW-DF2 missed our pass mark (0.2 eV and 25%, with differences under 50% off and 85% right in sign). RPBE met it. Trends between faces are barely tested. No measured case had a halogen, a precursor or a large ligand, or was on Mo or a silicide.", "In all 26 whole reactions that were checked against tabulated enthalpies (of metal halides, carbonyls and RuO₄), all four methods put the way from the gaseous precursor to the film too far uphill, by a mean 1.6 to 1.9 eV a molecule (47% to 57% of the mean size). Their spread doesn't show this error, and how it's shared among the steps is unknown.", "A random 162 steps were searched again on PET-MAD alone, about three times as hard and from another seed. In rev-vdW-DF2 its top was over 0.1 eV lower (about 14% of a typical barrier) in 24, and that much higher in 11. Only 10 of the lower ones were converged saddles that lead to the products, and those were at most 0.5 eV lower.", "As a test of the program alone, VASP made r²SCAN+rVV10 single points on the same structures for 1099 steps of smaller fragments without spin. Its barriers differed from our DFT code's by a mean 0.004 eV (0.6% of their mean size), and by at most 0.03."], "outcome": "The top is a saddle that was converged on DFT's forces, with a negative curvature along its mode. DFT relaxations from its two sides gave the structures before and after it. Those could stop at 0.05 eV/Å, so either may be a shelf and no true minimum.", "reaction_energy_eV": {"rev-vdW-DF2": -0.94, "r²SCAN+rVV10": -0.93, "optB88-vdW": -0.98, "RPBE": -1.12, "range": "0.19 eV, 19% of their mean size (0.05 eV without RPBE)", "signs": "agree"}, "in_rev-vdW-DF2": {"apart": {"Ta(CH3O)5(NH)*": "Ta to 4 Ta; O to 1 Ta (×3); N to 2 Ta", "Ta(CH3O)5*": "Ta to 1 N and 4 Ta; O to 1 Ta (×3)", "NH*": "N to 3 Ta"}, "along_the_path": {"before": {"eV_against_the_top_on_the_structures_mesh": -0.63, "parting_Ta1–N27_Å": 2.2, "bonded": "Ta to 1 Ta; O to 1 Ta (×2); N to 2 Ta"}, "top": {"eV_against_the_top_on_the_structures_mesh": 0.0, "parting_Ta1–N27_Å": 2.83, "bonded": "Ta to 1 N and 3 Ta; O to 1 Ta (×2); N to 2 Ta"}, "after": {"eV_against_the_top_on_the_structures_mesh": -0.5, "parting_Ta1–N27_Å": 3.85, "bonded": "Ta to 1 N and 2 Ta; O to 1 Ta (×2); N to 3 Ta"}}, "at_the_top": {"bonds_to_the_slab_Å": {"Ta1–N(s)": [2.39], "Ta1–Ta(s)": [3.28, 3.4, 3.58], "O11–Ta(s)": [2.06], "O26–Ta(s)": [2.16], "N27–Ta(s)": [2.05, 2.1]}, "own_bonds_Å": {"Ta1–O6": 1.89, "C2–O6": 1.39, "Ta1–O11": 2.19, "C7–O11": 1.44, "Ta1–O16": 1.89, "C12–O16": 1.39, "Ta1–O21": 1.92, "C17–O21": 1.42, "Ta1–O26": 2.15, "C22–O26": 1.42}, "bader_charge_e": -1.21, "bader_charges_e": {"Ta1": 2.79, "C2": 0.55, "O6": -1.11, "C7": 0.46, "O11": -1.2, "C12": 0.56, "O16": -1.13, "C17": 0.51, "O21": -1.08, "C22": 0.45, "O26": -1.19, "N27": -1.43}, "work_function_eV": {"clean": 4.27, "with_it": 3.54}, "d_band_centre_of_the_bonded_atoms_when_clean_eV": 0.9, "largest_move_of_a_slab_atom_Å": 0.25, "wavenumbers_cm-1": "262i 40 54 67 72 79 85 88 97 103 107 126 130 138 141 152 180 201 219 225 240 256 272 280 299 317 317 335 345 381 453 457 469 486 496 527 588 655 981 1005 1055 1078 1115 1118 1125 1126 1131 1135 1136 1139 1142 1143 1164 1338 1406 1409 1412 1417 1418 1419 1422 1427 1432 1434 1438 1445 1448 1470 2605 2855 2863 2909 2910 2920 2936 2943 2966 2969 2977 2982 2991 2998 3035 3441"}}, "notes": ["Whatever has over nine atoms other than H is in a wider cell than the rest. Each energy is taken against its own cell's clean slab."], "run_times": ["a search for a fragment's poses with the learned potential PET-MAD (196 atoms): 5,079 s on 16 vCPUs (Intel Xeon).", "a search for a step's saddles with the learned potential PET-MAD (196 atoms): 6,205 s on 16 vCPUs (AMD EPYC).", "rev-vdW-DF2 search for a saddle and its ends in our DFT code, with the learned potential PET-MAD choosing the steps (196 atoms): 9,535 s on 16 vCPUs (Intel Xeon).", "rev-vdW-DF2 relaxation of a slab in our DFT code (168 atoms): 202 s on 16 vCPUs (Intel Xeon).", "a run of our DFT code that needed more memory, 2 runs (168 to 196 atoms): 312 to 387 s each on 16 vCPUs (AMD EPYC, Intel Xeon).", "rev-vdW-DF2 single point on a slab in our DFT code, with a search for lower electronic states, 2 runs (168 to 196 atoms): 499 to 890 s each on 32 vCPUs (AMD EPYC, Intel Xeon).", "r²SCAN+rVV10 single point on a slab in our DFT code, with a search for lower electronic states, 2 runs (168 to 196 atoms): 648 to 1,000 s each on 16 vCPUs (Intel Xeon).", "optB88-vdW single point on a slab in our DFT code, with a search for lower electronic states, 2 runs (168 to 196 atoms): 296 to 496 s each on 16 vCPUs (Intel Xeon).", "RPBE single point on a slab in our DFT code, with a search for lower electronic states, 2 runs (168 to 196 atoms): 271 to 431 s each on 16 vCPUs (AMD EPYC, Intel Xeon).", "rev-vdW-DF2 single point on a slab in our DFT code, with a search for lower electronic states (168 atoms): 192 s on 16 vCPUs (AMD EPYC).", "searches for saddles and their ends with a learned potential, and not DFT (196 atoms): 52 s on one shared H100.", "rev-vdW-DF2 force constants of an adsorbate by finite differences in our DFT code, 5 runs (196 atoms): 3,958 to 6,350 s each on 16 vCPUs (AMD EPYC, Intel Xeon)."]}